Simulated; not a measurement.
{"formula": "PbInNpBr6", "space_group": "P-31c", "property": "effective masses", "method": {"name": "r²SCAN+rVV10 without spin–orbit coupling or phonons, as the bare bands' conductivity masses, averaged over each edge's carriers at 300 K", "program": "The DFT code and BoltzTraP2 26.3.1"}, "notes": ["A carrier's mass is the harmonic mean over directions.", "The distance to the next band is the least at one k-point, among the states within 0.1 eV of the edge.", "The moments are held in their order, which a real crystal may have lost at 300 K. Another order, even of nearly the same energy, can halve or double a heavy mass.", "Values are capped at 50 mₑ. A heavier mass is only rough, and the interpolation's noise can make it far too light.", "In reality an actinide's 5f bands are much changed by spin–orbit coupling and by correlation, which are left out, so the figures for any edge that is made of them are only a rough guide.", "The remaining notes are on the crystal's structure and ground state.", "A partly filled 5f shell has several states in r²SCAN, and a calculation can end in one that is up to 0.1 eV per atom above the lowest, with another gap and another ranking of the magnetic orders.", "The ground state's moments on neptunium are the spins alone, without the orbital moments that spin–orbit coupling brings. The real moments on neptunium, and their order, may be quite different, or they may vanish.", "r²SCAN puts the filled 5f levels of neptunium too high and the empty ones too low, so the real gap may be much wider than r²SCAN's, as it was by 1.5 to 2 eV in our tests of three dioxides.", "With spin–orbit coupling a gap in r²SCAN+rVV10 is usually too narrow, so it needn't be nearer the real one than the gap without.", "r²SCAN+rVV10 can choose the wrong magnetic order, or give one to a crystal that really has none."], "caution": "Some of these results are doubtful; see the notes after them.", "values": {"electron_mass_mₑ": "over 50", "electron_masses_by_direction_mₑ": {"in the ab plane": "over 50", "along c": "over 50"}, "electron_density_of_states_mass_mₑ": 17, "effective_density_of_conduction_states_at_300_K_per_cm3": 1.8e+21, "conduction_bottom_at": "Γ", "distance_to_the_next_conduction_band_of_its_spin_eV": 0.09, "hole_mass_mₑ": 26, "hole_masses_by_direction_mₑ": {"in the ab plane": 17, "along c": "over 50"}, "hole_density_of_states_mass_mₑ": 8.4, "effective_density_of_valence_states_at_300_K_per_cm3": 6.1e+20, "valence_top_at": "Γ", "distance_to_the_next_valence_band_of_its_spin_eV": 0.07}, "structure": {"cell": {"a": 7.604, "c": 13.546}, "sites": [["Pb", "2c", "1/3", "2/3", 0.25], ["In", "2b", 0, 0, 0], ["Np", "2d", "2/3", "1/3", 0.25], ["Br", "12i", 0.0126, 0.3703, 0.625]], "relaxed_in": "r²SCAN+rVV10", "starting_structure": "a calculated one from the Alexandria database"}, "ground_state": {"method": "r²SCAN+rVV10", "program": "dft", "energy_above_hull_meV_per_atom": 71, "magnetic_order": "antiferromagnetic"}, "notes_on_the_results": {"notes": ["Electrons, whose edge lies at Γ: 270 mₑ in the ab plane and 3700 along c, with a harmonic mean of 390. Their density-of-states mass, with all bands and valleys, is 17.4 mₑ. At the edge's own wavevector, the next band of its spin lies 0.12 eV higher. Among the states within 0.1 eV of the edge, that vertical distance falls to about 0.09 eV.", "Holes, whose edge lies at Γ: 17.2 mₑ in the ab plane and 1500 along c, with a harmonic mean of 25.6. Their density-of-states mass, with all bands and valleys, is 8.38 mₑ. At the edge's own wavevector, the next band of its spin lies 0.18 eV lower. Among the states within 0.1 eV of the edge, that vertical distance falls to about 0.07 eV.", "The gap of these bands, 1.86 eV, is well under HSE06's, 3.47, so their edges may be other states than the real ones, or have other shapes."], "on_the_method": {"known_error": "We have no test on magnets or on bands as narrow as its electrons' and holes', whose masses depend strongly on the functional, and whose real carriers often hop as small polarons."}}, "run_times": {"this_property": ["r²SCAN+rVV10 single point with band energies, 4 runs (18 atoms, 75 k-points, spin-polarised): from 2.1 min (bands at 32 k-points) to 17 min (bands at 320 k-points) on 16 vCPUs (Intel Xeon), summing to 33 min.", "BoltzTraP2, band interpolation and Boltzmann transport (18 atoms, 14 bands, 24 irreducible k-points): 3 s on 4 vCPUs (AMD EPYC).", "Together these used 8.8 vCPU-hours."]}}